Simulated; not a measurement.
{"formula": "Ba2TiO4", "space_group": "P2_1/c", "property": "core-level binding energy in X-ray photoemission", "of": {"line": "Ti 2p3/2"}, "method": {"name": "HSE06 without the valence electrons' spin–orbit coupling, with a core electron taken out of one atom in a supercell of 56 atoms, and the valence electrons relaxed (ΔSCF)", "program": "dft", "known_error": "In our tests without moments, this calculation in HSE06 missed 25 measured lines of B to Ti by 0.45 eV on average, mostly on the low side."}, "notes": ["The hole leaves the supercell charged. The DFT code adds 0.56 eV for its periodic images, with the electrons' permittivity of 3.5 to 3.7 that it gives in r²SCAN.", "Counted from the valence band's top, an energy tells as much of that top as of the atom's charge, and a spectrum that is counted from the Fermi level would lie higher.", "The energies are the calculation's own, with no measured line to set their scale. In the supercell, the DFT code's search for a lower state of the electrons was off. Satellites, vibrations and surfaces are left out.", "The remaining notes are on the crystal's structure and ground state.", "In a wide-gap oxide of Ti, V, Nb, Ta, Mo or W, the gap in r²SCAN is typically 0 to 15% below the measured edge of absorption, by our tests."], "structure": {"cell": {"a": 6.148, "b": 7.682, "c": 11.873, "beta": 117.45}, "sites": [["Ba", "4e", 0.0251, -0.0011, 0.3007], ["Ba", "4e", 0.3069, 0.1594, 0.0743], ["Ti", "4e", 0.3434, 0.72, 0.0828], ["O", "4e", 0.1424, 0.6755, 0.6375], ["O", "4e", 0.2591, 0.6813, 0.4281], ["O", "4e", 0.2791, 0.0091, 0.5655], ["O", "4e", 0.3336, 0.2397, 0.8116]], "relaxed_in": "r²SCAN", "starting_structure": "a measured one from the Crystallography Open Database"}, "values": {"binding_energy_from_the_valence_band_top_eV": 453.72, "counted_from": "the valence band's top"}, "ground_state": {"method": "r²SCAN", "program": "dft", "energy_above_hull_meV_per_atom": 0, "magnetic_order": "none"}, "notes_on_the_results": {"notes": ["The same calculation in plain r²SCAN gives 456.74 eV. Part of that difference is the core's own, and alike in all of the element's crystals.", "The energies include +0.06 eV, by which a finer search of the k-points moves their zero in the ground state's own functional."]}, "run_times": {"this_property": ["HSE06 single point (28 atoms, 18 k-points): 43 s on 16 vCPUs (AMD EPYC).", "r²SCAN DFPT permittivity and Born charges with their ground state (28 atoms, 24 k-points, further k-points of its own for the field's response): 57 s on 16 vCPUs (AMD EPYC).", "pydefect, image-charge correction: 2 s on 4 vCPUs (AMD EPYC).", "HSE06 ΔSCF core-level binding energy from a ground state and a spin-polarised core-hole run (56 atoms, 9 k-points): 36 min on 32 vCPUs (AMD EPYC).", "r²SCAN single point (28 atoms, 18 k-points): 8 s on 4 vCPUs (AMD EPYC).", "r²SCAN ΔSCF core-level binding energy from a ground state and a spin-polarised core-hole run (56 atoms, 9 k-points): 96 s on 16 vCPUs (AMD EPYC).", "Together these used 20 vCPU-hours."]}}